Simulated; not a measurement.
{"property": "segregation of a dopant, solute or vacancy to a planar fault", "host": "Zr", "host_structure": "hcp", "fault": "I2 stacking fault on (0 0 0 1)", "guest": "Se on a site of Zr", "series": ["Guests on sites of Zr at the I2 stacking fault on (0 0 0 1) in hcp Zr"], "definition": "A segregation energy is that of the cell with the guest at a site, less that with it at the reference, 11.6 Å from the fault's middle. A negative one means that the fault binds the guest.", "method": "r²SCAN, with plane waves and PAW, in a fixed periodic cell of 120 sites, in which the faults lie 26 Å apart and the guest 11.2 Å from its images. The learned potential PET-MAD, which knows no charge, relaxed 12 starts, with the guest or its neighbours pushed off each site. r²SCAN relaxed every atom, from each ideal site, keeping each start's symmetry. The plane waves faded out smoothly about a cutoff of 450 eV, with Gaussian smearing of 0.2 eV, and energies are taken to zero width. It was relaxed on 3×3×1 k-points, and its energy is on 6×6×2. The DFT code's search for lower electronic states ran on each final structure, on the coarser mesh, and included magnetic ones. PBEsol and RPBE repeated the main sites as single points on r²SCAN's structures, at 300 and 300 eV. The structures were scaled by 0.986 for PBEsol and 1.007 for RPBE, which brings the pure host to that functional's own volume. There is no spin–orbit coupling, and no vibration or temperature. Neighbours are listed out to 3.89 Å, or to 1.22 times the nearest one's distance if that is more.", "known_errors": "No segregation energy has been checked directly. The changes that they imply in an intrinsic fault's energy missed their check against four measured alloys of Cu and Ag, with 5 to 10% of solute: all fell, as measured, but the median error was 75% (8 mJ/m²), and the three of Cu fell too far. Wider or longer cells, or denser k-meshes, moved the energies of ten substitutional solutes in nonmagnetic elemental metals by 0.005 eV (5%) on average, and at most by 0.02. Larger cells weren't tried in compounds. A search with three times the starts and no symmetry changed one of 13 cases drawn at random, none of them an interstitial, by over 0.01 eV. That was Ni in TiN, by 0.06, which can leave its site in several directions. A metal's expansion is an estimate, corrected by the finer mesh's stress and a guessed stiffness, and can differ by 0.05 Å from its relaxed structure's.", "segregation_energy_on_the_site_nearest_the_fault's_middle_eV": {"r2SCAN": -0.55, "PBEsol": -0.459, "RPBE": -0.474}, "agreement": "The methods agree on the sign. They span 0.091, or 18% of their mean size.", "sites": [{"height_ang": -1.29, "segregation_energy_eV": {"r2SCAN": -0.55, "PBEsol": -0.459, "RPBE": -0.474}, "r2SCAN": {"without_the_guest": {"stacking": "cubic", "neighbours_ang": "6 Zr at 3.195, 6 Zr at 3.245"}, "neighbours_ang": "2 Zr at 3.092, 1 Zr at 3.101, 4 Zr at 3.169, 3 Zr at 3.176, 2 Zr at 3.181", "move_off_the_site_ang": 0.05, "segregation_on_the_coarser_mesh_eV": -0.635}}, {"height_ang": -3.88, "segregation_energy_eV": {"r2SCAN": -0.283, "PBEsol": -0.192, "RPBE": -0.236}, "r2SCAN": {"without_the_guest": {"stacking": "hexagonal", "neighbours_ang": "6 Zr at 3.195, 6 Zr at 3.245"}, "neighbours_ang": "1 Zr at 3.089, 2 Zr at 3.095, 2 Zr at 3.183, 1 Zr at 3.190, 2 Zr at 3.214, 4 Zr at 3.229", "move_off_the_site_ang": 0.05, "segregation_on_the_coarser_mesh_eV": -0.353}}, {"height_ang": -9.04, "segregation_energy_eV": {"r2SCAN": 0.011}, "r2SCAN": {"without_the_guest": {"stacking": "hexagonal", "neighbours_ang": "6 Zr at 3.185, 6 Zr at 3.245"}, "neighbours_ang": "3 Zr at 3.139, 3 Zr at 3.142, 6 Zr at 3.187", "move_off_the_site_ang": 0.0, "segregation_on_the_coarser_mesh_eV": -0.002}}, {"height_ang": -11.62, "role": "the reference", "stands_at_eV": 0.0, "r2SCAN": {"without_the_guest": {"stacking": "hexagonal", "neighbours_ang": "6 Zr at 3.187, 6 Zr at 3.245"}, "neighbours_ang": "6 Zr at 3.144, 6 Zr at 3.187", "move_off_the_site_ang": 0.0}}], "change_in_the_fault's_energy_for_each_percent_of_those_sites_mJ_per_m2": {"about": "It's an estimate for dilute guests spread at random, with no segregation. One part sums the energies on the 4 atomic planes of Zr nearest the fault, and is uncertain by about 0.8, from the reference alone. The other is from the clean fault's energies in the DFT code under biaxial strains of ±2%, as each per cent changes the lattice by −0.15%, taken as alike along all axes.", "r2SCAN": -30.5, "its_parts": {"from_the_sites": -29.3, "from_the_lattice": -1.2}}, "relaxation_volume_at_the_reference_from_the_cell's_pressure_r2SCAN_ang3": -10.6, "clean_fault_r2SCAN": {"energy_mJ_per_m2": 286, "expansion_along_the_normal_ang": 0.04, "volume_for_each_site_ang3": 23.54}, "perfect_crystal_r2SCAN": {"space_group": "P6_3/mmc (194)", "unstrained_cell_to_which_the_indices_refer": {"a_ang": 3.245, "b_ang": 3.245, "c_ang": 5.155, "alpha": 90.0, "beta": 90.0, "gamma": 120.0}, "bulk_modulus_at_fixed_shape_and_sites_GPa": 95}, "structures_r2SCAN": {"about": "The atoms are those nearest the guest, in Å from it, with z along the fault's normal.", "cell_ang": [[9.734, -5.62, 0.0], [0.0, 11.24, 0.0], [-1.622, -0.937, 25.819]], "at_a_height_of_-1.29_ang": ["Se 0.000 0.000 0.000", "Zr 0.005 -1.838 2.487", "Zr -1.589 0.923 2.487", "Zr 1.599 0.923 2.491", "Zr 1.578 -0.917 -2.589", "Zr -0.005 1.825 -2.589", "Zr 1.583 2.746 -0.051", "Zr 3.170 -0.002 -0.051", "Zr -1.588 -0.917 -2.590", "Zr -1.589 -2.751 -0.051", "Zr -3.177 -0.001 -0.051", "Zr 1.585 -2.757 -0.053", "Zr -1.595 2.752 -0.053", "Zr -3.294 -1.902 2.553", "Zr 3.305 -1.901 2.551", "Zr 0.007 3.813 2.551", "Zr 3.272 1.889 -2.658", "Zr -0.005 -3.783 -2.660", "Zr -3.279 1.887 -2.660", "Zr 0.001 0.001 -5.170", "Zr -1.612 -0.930 5.091", "Zr 1.624 -0.933 5.091", "Zr 0.004 1.873 5.091", "Zr -1.622 -4.641 2.516", "Zr -4.830 0.916 2.516", "Zr 1.636 -4.641 2.518", "Zr -3.201 3.738 2.518", "Zr 4.830 -0.923 -2.627", "Zr 1.615 4.644 -2.627", "Zr 3.210 -3.731 -2.629"], "at_the_reference": ["Se 0.000 0.000 0.000", "Zr -1.585 -0.915 -2.553", "Zr 1.588 -0.915 -2.553", "Zr 0.002 1.833 -2.553", "Zr -1.589 -0.917 2.554", "Zr 1.588 -0.917 2.555", "Zr 0.000 1.834 2.555", "Zr -1.559 -2.777 0.000", "Zr -3.185 0.038 0.000", "Zr 1.563 -2.777 0.001", "Zr -1.624 2.742 0.001", "Zr 1.626 2.742 0.001", "Zr 3.188 0.037 0.001", "Zr 0.001 -3.794 -2.593", "Zr -3.285 1.898 -2.593", "Zr 3.288 1.898 -2.593", "Zr 0.001 -3.795 2.597", "Zr -3.286 1.898 2.597", "Zr 3.288 1.898 2.598", "Zr 0.001 0.000 5.122", "Zr 0.004 0.003 -5.129", "Zr -4.823 -0.910 2.562", "Zr -3.199 -3.722 2.562", "Zr 3.200 -3.722 -2.559", "Zr 4.824 -0.909 -2.560", "Zr -1.623 4.632 -2.559", "Zr 1.625 4.632 -2.560", "Zr 3.200 -3.722 2.563", "Zr -1.623 4.632 2.563", "Zr -4.848 -2.799 0.000"]}, "run_times": ["r²SCAN relaxation of the perfect crystal, in the DFT code (2 atoms): 15 s on 8 vCPUs (AMD EPYC).", "r²SCAN relaxation of a fault, with single points of it and of the perfect crystal, in the DFT code (10 atoms): 122 s on 16 vCPUs (AMD EPYC).", "a search of a guest's sites and forms on the learned potential PET-MAD (120 atoms): 27 s on 16 vCPUs (Intel Xeon).", "r²SCAN runs of the wide cell without a guest, in the DFT code, 2 runs (120 atoms): 179 to 317 s each on 16 vCPUs (AMD EPYC 9755).", "r²SCAN relaxation and single point of a guest at one site, in the DFT code, 4 runs (120 atoms): 1,844 to 3,097 s each on 16 vCPUs (AMD EPYC, AMD EPYC 9755, Intel Xeon).", "PBEsol search for the perfect crystal's volume, in the DFT code (2 atoms): 27 s on 8 vCPUs (Intel Xeon).", "PBEsol single points on r²SCAN's structures, in the DFT code, 3 runs (120 atoms): 434 to 1,573 s each on 16 vCPUs (AMD EPYC, Intel Xeon).", "RPBE search for the perfect crystal's volume, in the DFT code (2 atoms): 25 s on 8 vCPUs (Intel Xeon).", "RPBE single points on r²SCAN's structures, in the DFT code, 3 runs (120 atoms): 561 to 1,405 s each on 16 vCPUs (Intel Xeon)."]}